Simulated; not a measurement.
{"formula": "La3YSb2", "space_group": "Immm", "property": "Mössbauer parameters", "of": {"nucleus": "121Sb"}, "method": {"name": "r²SCAN+rVV10", "program": "dft", "known_error": "In our tests its isomer shifts missed 16 measured ones by 0.5 mm/s on average, and its quadrupole couplings missed 83 measured ones of various elements, three of them Sb's, by 10% in the median."}, "notes": ["The parameters are for atoms at rest. Velocities are for the γ ray of 37.13 keV. The coupling is eQVzz, for the ground level's tabulated quadrupole moment Q of −543 mb (Stone, IAEA, INDC(NDS)-0833, 2021).", "The hyperfine field rests on the calculated magnetic order, leaves out its orbital and dipolar parts, and isn't given as a value. At Sb in Pd₂MnSb it was 15% too large (Phys. Rev. C 13, OSTI 7362589).", "The isomer shift is against InSb, from the density at the nucleus by a straight line that is fitted to the measured shifts of 16 sites. In our tests that line put InSb itself at +0.47 mm/s, and not at zero. How well it ranks similar crystals hasn't been tested.", "Spin–orbit coupling is left out, which can move the gradients at and beside Sb. In our tests it moved some heavy elements' by next to nothing, and Bi's in Bi₂Se₃ by over half.", "The gradients are those of the magnetic state, whose order, uneven filling of the orbitals or slight distortion can give a site a gradient or an asymmetry that the structure's symmetry forbids."], "caution": "The crystal's structure or ground state is in some doubt; see the notes after the results.", "structure": {"cell": {"a": 4.528, "b": 4.723, "c": 17.898}, "sites": [["La", "2a", 0, 0, 0], ["La", "4j", 0.5, 0, 0.1797], ["Y", "2c", 0.5, 0.5, 0], ["Sb", "4j", 0.5, 0, 0.367]], "relaxed_in": "r²SCAN+rVV10", "starting_structure": "a calculated one from the Alexandria database"}, "values": {"sites": {"Sb": {"isomer_shift_mm_per_s": 1.52, "quadrupole_coupling_mm_per_s": 1.02, "Vzz_1e21_V_per_m2": -2.32, "asymmetry": 0.02, "Vzz_axis": "along b", "contact_hyperfine_field_T": null}}}, "ground_state": {"method": "r²SCAN+rVV10", "program": "dft", "energy_above_hull_meV_per_atom": 29, "magnetic_order": "ferromagnetic"}, "notes_on_the_results": {"notes": ["At Sb the calculation gives a contact hyperfine field of −4.4 T, counted as positive along the crystal's net spin moment.", "By Löwdin's projections, Sb's valence shell holds 1.50 s and 3.81 p electrons, of which the p orbital along the axis of Vzz holds 1.27 electrons, and the two across it 1.27 each on average. These counts move charge from anions to cations, so they compare only between sites with like neighbours, and to about 0.03 electron. In our tests an imbalance of under 0.2 electron followed the gradient poorly. In a few test crystals an s electron was worth about −19 mm/s of shift, and a p electron +1.", "The remaining notes are on the crystal's structure and ground state.", "DFT often gives a metal weak moments that the real one lacks, so this one's may not be real."]}, "run_times": {"this_property": ["r²SCAN+rVV10 single point with electric field gradients, 2 runs (6 atoms, spin-polarised): 52 s (1,125 k-points) and 1.7 min (2,352 k-points) on 16 vCPUs (AMD EPYC).", "r²SCAN+rVV10 single point (6 atoms, 512 k-points, spin-polarised): 56 s on 16 vCPUs (AMD EPYC).", "Together these used 57 vCPU-minutes."]}}